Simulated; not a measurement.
{"formula": "ScCu", "space_group": "Pm-3m", "property": "phonon spectrum", "method": {"name": "harmonic phonons by finite displacements in r²SCAN", "program": "The DFT code for the forces and phonopy 4.13 for the interpolation, with our own scripts for the force constants and sums", "known_error": "In our tests on crystals that r²SCAN makes metals without moments, the entropy at 298 K was typically 2% from the measured one and at worst 13% too low (13 crystals), the highest optical frequency at Γ, without any longitudinal shift, typically 4% and at worst 14% (14), and the zone's boundary wasn't tested."}, "notes": ["The force constants are from frozen waves at 6 distinct wavevectors, on a superlattice that is at least 11 Å across.", "The electrons are smeared by 0.15 eV, which weakens any anomaly that comes from the Fermi surface.", "The sums over the modes are given whether or not the crystal survives to each temperature, and leave out anharmonicity, thermal expansion and the electrons' part.", "The k-points can move a metal's low modes far: in our tests a denser mesh raised one by half in one metal, and made a large imaginary one real in another.", "An instability that the Fermi surface causes between the calculated wavevectors could be missed, as could a weak one to a uniform strain.", "The Debye temperature is that of a Debye spectrum with the same mean frequency, and can lie far from the usual one, which rests on the sound waves.", "The dispersion's lines are in the reciprocal axes of the conventional cell, and run from Γ up to the wave that doubles the primitive cell. A point with * is interpolated, which is least sure for the lowest branches, and can make a real mode imaginary."], "caution": "The crystal's structure or ground state is in some doubt; see the notes after the results.", "values": {"has_imaginary_modes": false, "highest_frequency_cm-1": 247, "optical_frequencies_at_gamma_cm-1": [194, 194, 194], "frequencies_at_zone_boundary_cm-1": {"M": [34, 34, 115, 129, 230, 230], "R": [80, 80, 80, 245, 245, 245], "X": [107, 132, 132, 151, 151, 247]}, "dispersion_cm-1": {"(ζ, 0, 0)": {"ζ = 0": [0, 0, 0, 194, 194, 194], "ζ = 1/8*": [42, 42, 66, 190, 190, 197], "ζ = 1/4*": [80, 80, 104, 179, 179, 213], "ζ = 3/8*": [109, 113, 113, 164, 164, 236], "ζ = 1/2": [107, 132, 132, 151, 151, 247]}, "(ζ, ζ, 0)": {"ζ = 0": [0, 0, 0, 194, 194, 194], "ζ = 1/8*": [45, 57, 96, 185, 191, 195], "ζ = 1/4": [65, 99, 123, 163, 205, 207], "ζ = 3/8*": [52, 80, 118, 137, 222, 227], "ζ = 1/2": [34, 34, 115, 129, 230, 230]}, "(ζ, ζ, ζ)": {"ζ = 0": [0, 0, 0, 194, 194, 194], "ζ = 1/8*": [61, 61, 113, 184, 192, 192], "ζ = 1/4*": [96, 96, 111, 196, 203, 203], "ζ = 3/8*": [79, 90, 90, 223, 232, 232], "ζ = 1/2": [80, 80, 80, 245, 245, 245]}}, "density_of_states": {"bin_width_cm-1": 20, "percent_of_modes": [0, 0, 5, 13, 9, 12, 12, 4, 8, 10, 9, 15, 2]}, "mean_frequency_cm-1": 146, "mean_frequency_by_element_cm-1": {"Sc": 188, "Cu": 104}, "debye_temperature_of_the_mean_frequency_K": 280, "widest_gap_cm-1": 0, "zero_point_energy_meV_per_atom": 27.2, "vibrational_free_energy_meV_per_atom": {"50 K": 26, "100 K": 22, "200 K": 0, "298 K": -33, "600 K": -177, "1000 K": -429}, "vibrational_entropy_J_per_K_mol_atoms": {"50 K": 4.4, "100 K": 13.5, "200 K": 27.5, "298 K": 36.8, "600 K": 53.8, "1000 K": 66.4}, "isochoric_heat_capacity_J_per_K_mol_atoms": {"50 K": 8.7, "100 K": 17.3, "200 K": 22.5, "298 K": 23.8, "600 K": 24.6, "1000 K": 24.8}, "isochoric_specific_heat_at_298_K_J_per_g_K": 0.438, "mean_on_site_force_constant_N_per_m": {"Sc": 100, "Cu": 46}, "rms_displacement_along_one_axis_at_298_K_Å": {"Sc": 0.088, "Cu": 0.125}, "rms_displacement_along_one_axis_at_0_K_Å": {"Sc": 0.048, "Cu": 0.054}}, "structure": {"cell": {"a": 3.236}, "sites": [["Sc", "1a", 0, 0, 0], ["Cu", "1b", 0.5, 0.5, 0.5]], "relaxed_in": "r²SCAN", "starting_structure": "a measured one from the Crystallography Open Database"}, "ground_state": {"method": "r²SCAN", "program": "dft", "energy_above_hull_meV_per_atom": 0, "magnetic_order": "none"}, "notes_on_the_results": {"notes": ["The zone's boundary is listed only where a wave doubles the cell. The softest mode there has 93% of its kinetic energy on Cu. Cu moves furthest.", "The spectrum has no gap wider than 6 cm⁻¹.", "The remaining notes are on the crystal's structure and ground state.", "Learned potentials relaxed some other structures of this formula and put them higher, and DFT didn't calculate them, so one may still be lower."]}, "run_times": {"this_property": ["r²SCAN single point (2 atoms, 6,912 k-points): 9 s on 4 vCPUs (AMD EPYC).", "r²SCAN single point, 7 runs: from 18 s (2 atoms, 6,912 k-points) to 68 s (8 atoms, 1,728 k-points) on 16 vCPUs, summing to 4.5 min.", "phonopy, phonon spectrum and thermal properties from given force constants (2 atoms): 2 s on 4 vCPUs (Intel Xeon).", "phonopy, phonon density of states from given force constants (2 atoms): 2 s on 4 vCPUs (Intel Xeon).", "phonopy, phonon dispersion from given force constants (2 atoms): 1 s on 4 vCPUs (Intel Xeon).", "Together these used 72 vCPU-minutes."]}}